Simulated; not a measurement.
{"formula": "CdTe", "space_group": "F-43m", "property": "an insulator's onset of absorption, refractive index and limiting solar efficiency", "method": {"name": "an absorption spectrum, starting from the crystal as relaxed in r²SCAN+rVV10", "program": "dft", "settings": {"gap": "G0W0", "wavelength": 589, "thickness": 500}, "run_in": "r²SCAN+rVV10", "by_quantity": ["optical gap: r²SCAN+rVV10 with independent particles and G₀W₀'s gap, where absorption reaches 1 per μm", "band gap: G₀W₀ from r²SCAN", "birefringence: r²SCAN+rVV10 with independent particles and G₀W₀'s gap, at long wavelengths; in size", "electronic permittivity: r²SCAN+rVV10 with independent particles and G₀W₀'s gap", "refractive index: r²SCAN+rVV10 with independent particles and G₀W₀'s gap, at long wavelengths"], "in_general": "Direct transitions are summed as independent particles, usually on r²SCAN's bands, and all are moved by one shift, to the chosen method's least direct gap. Excitons, local fields, phonons and spin–orbit coupling are left out. Abbe numbers are typically a quarter too high, and absorption near the edge is often only half the measured. The DFT code gives the shifted dielectric function and the gap's transitions, from few k-points, since it interpolates by k·p theory. Our own scripts work out the absorption, indices, Kane energy and a film's limiting efficiency under NREL's ASTM G173 spectrum.", "caveats": ["A shift to G₀W₀'s gap, with no excitons to draw the absorption back down, tends to make the index and its dispersion too low, most where the gap is wide."]}, "notes": ["A shift to G₀W₀'s gap, with no excitons to draw the absorption back down, tends to make the index and its dispersion too low, most where the gap is wide. Our tests of the index and the Abbe number were with HSE06's gap."], "values": {"photon_energy_at_which_absorption_reaches_1_per_μm_in_eV": 1.83, "height_of_the_onset_of_absorption_above_the_band_gap_in_eV": 0.03, "Kane_energy_of_the_transition_across_the_least_direct_gap_in_eV": 12.16, "spread_of_the_onset_of_absorption_between_polarisations_in_eV": 0, "absorption_coefficient_at_589_nm_in_per_μm": 3.95, "limiting_solar_efficiency_of_a_film_500_nm_thick_in_%": 25.6, "refractive_index_at_589_nm": 2.95, "refractive_index_at_589_nm_if_that_lies_below_the_direct_gap": null, "long-wave_refractive_index_by_independent_particles": 2.62, "electronic_permittivity_by_independent_particles": 6.89, "birefringence_at_589_nm": 0, "birefringence_at_589_nm_if_that_lies_below_the_direct_gap": null, "long-wave_birefringence_by_independent_particles": 0, "Abbe_number": null, "band_gap_by_G₀W₀_to_which_the_spectrum_is_moved_in_eV": 1.8}, "structure": {"cell": {"a": 6.52}, "sites": [["Cd", "4a", 0, 0, 0], ["Te", "4c", 0.25, 0.25, 0.25]], "relaxed_in": "r²SCAN+rVV10", "starting_structure": "a measured one from the Crystallography Open Database"}, "notes_on_the_results": {"notes": ["Optical spectrum by independent particles, in the DFT code with r²SCAN+rVV10, without excitons, local fields, phonons or spin–orbit coupling. Every transition is moved up by 0.63 eV, which makes the least direct gap the same as in G₀W₀ from r²SCAN, 1.80 eV. That is also its band gap.", "The transition across r²SCAN+rVV10's least direct gap, at Γ, is allowed: its Kane energy 2|p|²/m is 12.16 eV, as a mean over polarisations. That is summed over the 3 transitions within about 0.03 eV of the lowest.", "Averaged over polarisations, absorption reaches 1 per μm (10⁴ cm⁻¹) at 1.83 eV, which is 0.03 eV above the band gap of 1.80 eV, and 10 per μm at 2.94 eV. At 589 nm (2.10 eV) it is 4.0 per μm.", "Up to 9 eV, the mean ε₂ has peaks of 8.5 at 3.7 eV, 19 at 5.4 eV and 9.3 at 6.7 eV.", "With the ions held, the mean permittivity is 6.89 in the static limit, for a long-wave index of 2.62. At 589 nm the refractive index is 2.95. That photon's energy lies above the direct gap, so the index there is the real part of a complex one, and can change fast with the wavelength. The index rises by 0.0634 from 656 to 486 nm, for an Abbe number of 30.7, which doesn't count, since the crystal absorbs at or near those wavelengths.", "Sunlight (AM1.5G) offers 19.6 mA/cm² above the band gap of 1.80 eV, of which a film 500 nm thick on a mirror, with no reflection at its front, absorbs 18.6. With only the radiative loss of a perfect absorber with that gap, the film's efficiency would be 25.6%."]}, "run_times": {"this_calculation": ["G₀W₀@r²SCAN quasiparticle energies with their ground state, 5 runs (2 atoms): from 3 s (2×2×2 k-mesh, 175 bands, 100 eV screening cutoff) to 2.6 min (2×2×2 k-mesh, 1,277 bands, 400 eV screening cutoff) on 4 vCPUs (Intel Xeon), summing to 4.0 min.", "G₀W₀@r²SCAN quasiparticle energies with their ground state (2 atoms, 2×2×2 k-mesh, 2,331 bands, 600 eV screening cutoff): 3.6 min on 16 vCPUs (Intel Xeon).", "r²SCAN+rVV10 single point with band energies (2 atoms, 5×5×5 k-mesh, bands at 13 k-points): 2 s on 4 vCPUs (Intel Xeon).", "r²SCAN+rVV10 single point with independent-particle optics, 2 runs (2 atoms, 6×6×6 k-mesh): 5 s (1 k-point for the optics, 5 empty bands) and 6 s (13 empty bands) on 4 vCPUs (Intel Xeon).", "Together these used 74 vCPU-minutes."]}}